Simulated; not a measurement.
{"formula": "Mn3Co20B6", "space_group": "Fm-3m", "property": "relaxed structure and formation energy", "method": {"name": "r²SCAN", "program": "dft", "known_error": "On magnetic metals in our tests, it missed measured formation enthalpies by 0.08 eV per atom and volumes by 2% on average."}, "notes": ["A learned potential took the relaxation's first steps, and DFT finished it. No distortion of lower symmetry was looked for, except any that an order of spins or orbitals brings, so the crystal may be unstable against one.", "The hull is built from a list of measured and predicted phases of these elements, in the same method. Most of those were relaxed by a learned potential and then loosely by DFT, which in a few left the potential's cell as it was.", "In our tests the cohesive energies of 22 transition metals missed by 0.4 eV per atom on average, and a compound carries its elements' errors in proportion.", "The states at the Fermi level are averaged over about 0.1 eV.", "A label such as Mn1 counts that element's sites, in the structure's order.", "Our list of phases has no other structure of this formula, so none was compared.", "r²SCAN puts the magnetic metals Cr, Fe and Co too low in energy beside many of their compounds, so one that has been made can seem unstable, most of all where that element is among its competing phases. In our tests, the formation energies of CoSb, Co₂P, Zr₂Co, HfCo₂, FeGe, FeSi and Cr₃Si lay about 0.1 to 0.2 eV per atom above measured ones, but those of Pt's alloys with Cr or Fe (CrPt₃, FePt, FePt₃ and Fe₃Pt) lay about as far below.", "r²SCAN can give a metal moments that are too large, or that the real one lacks, and can choose the wrong order."], "structure": {"cell": {"a": 10.434}, "sites": [["Mn", "4a", 0, 0, 0], ["Mn", "8c", 0.25, 0.25, 0.25], ["Co", "32f", 0.3833, 0.3833, 0.3833], ["Co", "48h", 0, 0.173, 0.173], ["B", "24e", 0.2703, 0, 0]], "relaxed_in": "r²SCAN", "before_relaxation": {"source": "a calculated one from the Materials Project", "space_group": "Fm-3m", "cell": {"a": 10.345}, "sites": [["Mn", "4a", 0, 0, 0], ["Mn", "8c", 0.25, 0.25, 0.25], ["Co", "32f", 0.3791, 0.3791, 0.3791], ["Co", "48h", 0, 0.1681, 0.1681], ["B", "24e", 0.276, 0, 0]]}}, "values": {"formation_energy_eV_per_atom": -0.132, "energy_above_hull_meV_per_atom": 44, "cohesive_energy_eV_per_atom": 5.01, "band_gap_eV": 0.0, "states_at_fermi_level_per_eV_per_atom": 0.75, "unenhanced_sommerfeld_coefficient_mJ_per_K2_per_mol_of_atoms": 1.77, "density_g_per_cm3": 8.23, "volume_Å3_per_atom": 9.79, "magnetic_order": "ferromagnetic", "kind_of_order_is_decided_in_this_method": true, "net_moment_μB_per_formula_unit": 37.56, "dimensions_of_bonding": 3, "is_polar": false, "nearest_neighbours_Å": {"Co–B": 2.07, "Mn–Co": 2.41}, "neighbours": {"Mn1": "12 Co at 2.55 Å and 6 B at 2.82 Å", "Mn2": "16 Co (4 at 2.41 and 12 at 2.85 Å)", "Co1": "3 B at 2.09 Å, 1 Mn at 2.41 Å and 9 Co (3 at 2.44 and 6 at 2.58 Å)", "Co2": "2 B at 2.07 Å, 9 Co (1 at 2.27, 4 at 2.55 and 4 at 2.58 Å) and 3 Mn (1 at 2.55 and 2 at 2.85 Å)", "B": "8 Co (4 at 2.07 and 4 at 2.09 Å) and 1 Mn at 2.82 Å"}, "lowest_mixture_of_other_formulas": [{"formula": "Co", "share_of_atoms": 0.483}, {"formula": "MnCoB", "space_group": "Pmma", "share_of_atoms": 0.31, "formation_energy_eV_per_atom": -0.376, "structure_is_from": "Alexandria"}, {"formula": "CoB", "space_group": "Pnma", "share_of_atoms": 0.207, "formation_energy_eV_per_atom": -0.287, "structure_is_from": "the Materials Project"}], "energy_above_that_mixture_meV_per_atom": 44}, "measured": ["Measured on Mn3Co20B6 (alloy, Fm-3m): saturation moment per atom 0.6931 μB (6 K, SQUID magnetometry)."], "notes_on_the_results": {"notes": ["The formation energy is relative to antiferromagnetic δ-Mn (lower in r²SCAN than its usual form), ferromagnetic fcc Co (lower in r²SCAN than its usual form) and α-rhombohedral B.", "The relaxed crystal is itself among the listed phases, one from the Materials Project, and the Materials Project or the COD lists a sample in its space group."]}, "run_times": {"relaxation_and_ground_state": ["The learned potential PET-OMat, first guess at the structure, which DFT may not use (29 atoms): 10 s on 4 vCPUs (Intel Xeon).", "r²SCAN single point (29 atoms, 4×4×4 k-mesh, spin-polarised): 47 s on 4 vCPUs (AMD EPYC).", "r²SCAN single point, 10 runs (29 atoms, spin-polarised): from 18 s to 4.1 min (both of those: 6×6×6 k-mesh, light settings) on 16 vCPUs, summing to 9.1 min.", "r²SCAN single point, 2 runs (spin-polarised, light settings): 12 min (58 atoms, 108 k-points) and 85 min (29 atoms, 6×6×6 k-mesh) on 32 vCPUs.", "r²SCAN relaxation, 2 runs (29 atoms, 5×5×5 k-mesh, spin-polarised): 89 s (8 steps) and 1.8 min (7 steps) on 16 vCPUs (AMD EPYC).", "r²SCAN single point, with its SCF unconverged, 2 runs (spin-polarised, light settings): 4.5 min (58 atoms, 108 k-points) and 24 min (29 atoms, 6×6×6 k-mesh) on 16 vCPUs.", "r²SCAN single point with band energies (29 atoms, 7×7×7 k-mesh, bands at 47 k-points, spin-polarised): 80 s on 16 vCPUs (AMD EPYC).", "Together these used 63 vCPU-hours."]}}